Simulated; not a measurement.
{"formula": "NdPO4", "space_group": "P2_1/c", "property": "relaxed structure and ground state", "method": {"name": "AM05", "program": "VASP 6.6.1", "in_general": "The crystal is relaxed with density functional theory in VASP, a plane-wave PAW code, using AM05, a GGA functional, with spin. DFT starts from a learned potential's guess (PET-MAD or PET-OMat) where that lies near the starting structure, and from the starting structure too where the guess goes far. A few collinear magnetic orders are tried wherever a moment survives, and the relaxation keeps the starting symmetry unless such an order lowers it. All this is at 0 K, for perfectly ordered crystals, without zero-point energy, spin–orbit coupling, a Hubbard U or long-range dispersion forces. VASP gives the energies, forces and stresses, and our own optimiser moves the atoms and the cell, with the stress corrected for the finite cutoff.", "caveats": ["Holding 4f in the core can leave false steps in formation energy against La and Lu, which keep it in the valence. We haven't measured them in AM05. A frozen 4f shell overstates the lanthanides' contraction. In our r²SCAN tests against measured cells, insulators' volumes were typically 2% too large with Pr or Nd and 1 to 2% too small with Dy to Tm, against 0.5% too large with Y, La or Lu.", "Our PAW files hold the 4f electrons of Nd in the core, as those of a trivalent ion, so its 4f moments and levels are left out unless a method treats that shell by name."]}, "notes": ["Nd is calculated as trivalent, with its 4f electrons held in the core, so their moment and levels are left out.", "Holding 4f in the core can leave false steps in formation energy against La and Lu, which keep it in the valence. We haven't measured them in AM05. A frozen 4f shell overstates the lanthanides' contraction. In our r²SCAN tests against measured cells, insulators' volumes were typically 2% too large with Pr or Nd and 1 to 2% too small with Dy to Tm, against 0.5% too large with Y, La or Lu."], "structure": {"cell": {"a": 6.381, "b": 6.979, "c": 8.121, "beta": 125.8}, "sites": [["Nd", "4e", 0.1858, 0.1568, 0.2842], ["P", "4e", 0.3086, 0.6613, 0.197], ["O", "4e", 0.1154, 0.668, 0.6181], ["O", "4e", 0.1884, 0.5035, 0.2507], ["O", "4e", 0.3387, 0.6026, 0.0282], ["O", "4e", 0.4132, 0.2117, 0.1247]], "relaxed_in": "AM05", "starting_structure": "a measured one from the Crystallography Open Database", "before_relaxation": {"space_group": "P2_1/c", "cell": {"a": 6.405, "b": 6.95, "c": 8.123, "beta": 126.33}, "sites": [["Nd", "4e", 0.1823, 0.1581, 0.2818], ["P", "4e", 0.309, 0.6626, 0.1963], ["O", "4e", 0.1172, 0.6669, 0.6185], ["O", "4e", 0.1928, 0.5046, 0.2498], ["O", "4e", 0.3326, 0.604, 0.0253], ["O", "4e", 0.4122, 0.2153, 0.1249]]}}, "values": {"volume_Å3_per_atom": 12.22, "density_g_per_cm3": 5.42, "band_gap_eV": 5.79, "least_direct_gap_eV": 5.85, "magnetic_order_without_4f_moments": "none"}, "measured": ["Measured at an unlisted temperature: a = 6.405 Å, b = 6.950 Å, c = 8.123 Å and β = 126.33° (Ni et al., American Mineralogist 80, 21, 1995; COD 9001650). The relaxed volume is 0.7% larger. In the measured cell, the relaxed fractional coordinates put every atom within 0.04 Å of its measured place."], "notes_on_the_results": {"notes": ["Relaxed NdPO₄: space group P2_1/c, 24 atoms in the primitive cell, 12.22 Å³ per atom, 5.42 g/cm³", "Neighbours: Nd has 9 O at 2.43 to 2.76 Å [1 more O at 3.24 Å]. P has 4 O (2 at 1.54, 1 at 1.55 and 1 at 1.56 Å). O1 has 1 P at 1.56 Å and 3 Nd (1 at 2.54, 1 at 2.65 and 1 at 2.76 Å). O2 has 1 P at 1.54 Å and 2 Nd at 2.44 and 2.48 Å. O3 has 1 P at 1.55 Å and 2 Nd at 2.43 and 2.50 Å. O4 has 1 P at 1.54 Å and 2 Nd at 2.43 and 2.48 Å.", "Elemental O couldn't be calculated in AM05, so there is no formation energy.", "Magnetism: no moments survive from a start with parallel spins. Nd's 4f moment is left out, since its 4f electrons are held in the core.", "Band gap (AM05): 5.79 eV, indirect, from the zone-boundary point k = (0.5, 0, 0) to Γ. The least direct gap is 5.85 eV, at Γ. Here k is in the reciprocal axes of the conventional cell."]}, "run_times": {"this_calculation": ["The learned potential PET-OMat, first guess at the structure, which DFT may not use (24 atoms): 10 s on 4 vCPUs (Intel Xeon).", "VASP, AM05 single point, 2 runs (24 atoms): 69 s (72 k-points) and 89 s (3×3×3 k-mesh, spin-polarised, light settings) on 32 vCPUs (AMD EPYC).", "The learned potential PET-OMat, finite-difference Hessian to precondition DFT's relaxation (24 atoms): 15 s on 4 vCPUs (AMD EPYC).", "VASP, AM05 relaxation (24 atoms, 3×3×3 k-mesh, 3 steps): 84 s on 32 vCPUs (Intel Xeon).", "VASP, AM05 single point with band energies (24 atoms, 36 k-points, bands at 108 k-points): 2.2 min on 32 vCPUs (Intel Xeon).", "Together these used 3.4 vCPU-hours."]}}